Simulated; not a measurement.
{"material": "amorphous Ba₀.₆Ti₀.₄O₁.₂N₀.₁₃ on GaN", "family": "amorphous insulators on GaN and silicon carbide", "design": {"channel": "GaN", "host": "Ba", "guest": "Ti", "share": 0.4, "nitrogen": 0.1}, "what": "one periodic stack of amorphous Ba₀.₆Ti₀.₄O₁.₂N₀.₁₃ and GaN(0001), with two interfaces", "formula": "Ba26Ga120Ti17H18N126O60", "method": "Quenched from the melt with the learned potential PET-MAD, and partly relaxed in r²SCAN with the channel's inner planes held. The barriers use this stack's line-up, HSE06 edges for the channel, and dielectric-dependent PBE0 edges for the vibrating glass. The channel is two mirrored halves, whose backs are capped with hydrogen and face each other across a gap.", "check_against_measurements": {"summary": "Barriers for holes were compared with 18 photoemission values from three groups, mostly of simple oxides on GaN. A change of insulator within one group's values was 0.63 eV off, against 1.03 eV for predicting no change, but among the metal oxides alone it was hardly better than predicting no change. Barriers for electrons failed the same check (1.6 eV off, no better than no change), and oxynitrides, the interface's own dipole and the other properties are unchecked.", "properties": {"barrier for holes": {"bar": "missed, with an error in a change of 0.63 eV, where 0.5 was allowed and predicting no change gives 1.03", "least_change_taken_as_resolved": "0.65 eV"}}, "failed": {"barrier for electrons": "an error in a change of 1.63 eV, against a bar of 0.50 and 1.60 for predicting no change"}}, "known_limit": "Against 12 measured cases on GaN and SiC, ten of this method's conduction edges were within about 0.8 eV, as often high as low. MgO's was about 3 eV too low, and that of an oxide of Al and Ti 1.5 eV too high. So a change in the barrier for electrons between insulators was no better than predicting none.", "caveats": ["By our own rule, a cell is partly crystallised if its cations' strongest Bragg peak is over half a perfect crystal's. Glassy ones have 0.15 to 0.4 of it, and some lie between.", "The hybrid's gaps of these glasses can miss those of real films by about 2 eV either way. Silica's is 9.9 eV against a measured 8.9 (Afanas'ev and Stesmans, 2000), and MgO's barriers on GaN are 2.3 eV for holes and 0.1 for electrons, against a measured 1.2 and 2.8 (Supardan and colleagues, 2019)."], "quench_ps": 13.8, "partly_crystallised": false, "strongest_bragg_peak_of_the_cations": 0.227, "barriers_ev": {"electrons": 2.715, "holes": -0.989}, "r2scan_gap_at_one_k_point_ev": 0.54, "largest_force_left_ev_angstrom": 0.804, "structure_from_learned_potential": {"lattice_angstrom": [[9.567, 5.524, 0.0], [-9.567, 5.524, 0.0], [0.0, 0.0, 50.847]], "sites_fractional": [["Ga", 0.9963, 0.5007, 0.5432], ["Ga", 0.1675, 0.8382, 0.544], ["Ga", 0.0082, 0.0046, 0.5529], ["Ga", 0.1581, 0.3295, 0.5531], ["Ga", 0.3282, 0.6627, 0.5547], ["Ga", 0.3362, 0.1746, 0.5524], ["Ga", 0.5018, 0.5059, 0.5569], ["Ga", 0.6696, 0.8369, 0.5533], ["Ga", 0.5045, 0.9968, 0.5513], ["Ga", 0.6622, 0.3306, 0.5536], ["Ga", 0.8336, 0.6633, 0.555], ["Ga", 0.8354, 0.1653, 0.5421], ["N", 0.1654, 0.6682, 0.5386], ["N", 0.3378, 0.004, 0.5396], ["N", 0.1695, 0.1695, 0.5391], ["N", 0.3295, 0.4978, 0.5413], ["N", 0.4964, 0.8275, 0.5398], ["N", 0.5023, 0.3396, 0.5402], ["N", 0.6703, 0.6692, 0.5411], ["N", 0.8409, 0.0007, 0.5385], ["N", 0.6673, 0.1667, 0.5384], ["N", 0.8272, 0.4963, 0.5392], ["N", 0.9972, 0.832, 0.5391], ["N", 0.9992, 0.3364, 0.5364], ["Ga", 0.1695, 0.6674, 0.499], ["Ga", 0.3362, 0.0034, 0.5], ["Ga", 0.1672, 0.1671, 0.501], ["Ga", 0.3342, 0.4997, 0.5023], ["Ga", 0.4997, 0.8317, 0.5013], ["Ga", 0.5, 0.3356, 0.5017], ["Ga", 0.6659, 0.6658, 0.5023], ["Ga", 0.8338, 0.9963, 0.4997], ["Ga", 0.6645, 0.1674, 0.4996], ["Ga", 0.8293, 0.4997, 0.5001], ["Ga", 0.9966, 0.8326, 0.5002], ["Ga", 0.0025, 0.3338, 0.498], ["N", 0.0, 0.5, 0.4881], ["N", 0.1667, 0.8333, 0.4881], ["N", 0.0, 0.0, 0.4881], ["N", 0.1667, 0.3333, 0.4881], ["N", 0.3333, 0.6667, 0.4881], ["N", 0.3333, 0.1667, 0.4881], ["N", 0.5, 0.5, 0.4881], ["N", 0.6667, 0.8333, 0.4881], ["N", 0.5, 0.0, 0.4881], ["N", 0.6667, 0.3333, 0.4881], ["N", 0.8333, 0.6667, 0.4881], ["N", 0.8333, 0.1667, 0.4881], ["Ga", 0.0, 0.5, 0.4496], ["Ga", 0.1667, 0.8333, 0.4496], ["Ga", 0.0, 0.0, 0.4496], ["Ga", 0.1667, 0.3333, 0.4496], ["Ga", 0.3333, 0.6667, 0.4496], ["Ga", 0.3333, 0.1667, 0.4496], ["Ga", 0.5, 0.5, 0.4496], ["Ga", 0.6667, 0.8333, 0.4496], ["Ga", 0.5, 0.0, 0.4496], ["Ga", 0.6667, 0.3333, 0.4496], ["Ga", 0.8333, 0.6667, 0.4496], ["Ga", 0.8333, 0.1667, 0.4496], ["N", 0.1667, 0.6667, 0.4371], ["N", 0.3333, 1.0, 0.4371], ["N", 0.1667, 0.1667, 0.4371], ["N", 0.3333, 0.5, 0.4371], ["N", 0.5, 0.8333, 0.4371], ["N", 0.5, 0.3333, 0.4371], ["N", 0.6667, 0.6667, 0.4371], ["N", 0.8333, 1.0, 0.4371], ["N", 0.6667, 0.1667, 0.4371], ["N", 0.8333, 0.5, 0.4371], ["N", 0.0, 0.8333, 0.4371], ["N", 1.0, 0.3333, 0.4371], ["Ga", 0.1667, 0.6667, 0.3986], ["Ga", 0.3333, 1.0, 0.3986], ["Ga", 0.1667, 0.1667, 0.3986], ["Ga", 0.3333, 0.5, 0.3986], ["Ga", 0.5, 0.8333, 0.3986], ["Ga", 0.5, 0.3333, 0.3986], ["Ga", 0.6667, 0.6667, 0.3986], ["Ga", 0.8333, 1.0, 0.3986], ["Ga", 0.6667, 0.1667, 0.3986], ["Ga", 0.8333, 0.5, 0.3986], ["Ga", 0.0, 0.8333, 0.3986], ["Ga", 1.0, 0.3333, 0.3986], ["N", 0.0, 0.5, 0.386], ["N", 0.1667, 0.8333, 0.386], ["N", 0.0, 0.0, 0.386], ["N", 0.1667, 0.3333, 0.386], ["N", 0.3333, 0.6667, 0.386], ["N", 0.3333, 0.1667, 0.386], ["N", 0.5, 0.5, 0.386], ["N", 0.6667, 0.8333, 0.386], ["N", 0.5, 0.0, 0.386], ["N", 0.6667, 0.3333, 0.386], ["N", 0.8333, 0.6667, 0.386], ["N", 0.8333, 0.1667, 0.386], ["Ga", 0.0, 0.5, 0.3475], ["Ga", 0.1667, 0.8333, 0.3475], ["Ga", 0.0, 0.0, 0.3475], ["Ga", 0.1667, 0.3333, 0.3475], ["Ga", 0.3333, 0.6667, 0.3475], ["Ga", 0.3333, 0.1667, 0.3475], ["Ga", 0.5, 0.5, 0.3475], ["Ga", 0.6667, 0.8333, 0.3475], ["Ga", 0.5, 0.0, 0.3475], ["Ga", 0.6667, 0.3333, 0.3475], ["Ga", 0.8333, 0.6667, 0.3475], ["Ga", 0.8333, 0.1667, 0.3475], ["N", 0.1667, 0.6667, 0.3349], ["N", 0.3333, 1.0, 0.3349], ["N", 0.1667, 0.1667, 0.3349], ["N", 0.3333, 0.5, 0.3349], ["N", 0.5, 0.8333, 0.3349], ["N", 0.5, 0.3333, 0.3349], ["N", 0.6667, 0.6667, 0.3349], ["N", 0.8333, 1.0, 0.3349], ["N", 0.6667, 0.1667, 0.3349], ["N", 0.8333, 0.5, 0.3349], ["N", 0.0, 0.8333, 0.3349], ["N", 1.0, 0.3333, 0.3349], ["H", 0.3333, 1.0, 0.3148], ["H", 0.1667, 0.1667, 0.3148], ["H", 0.3333, 0.5, 0.3148], ["H", 0.5, 0.8333, 0.3148], ["H", 0.6667, 0.6667, 0.3148], ["H", 0.6667, 0.1667, 0.3148], ["H", 0.8333, 0.5, 0.3148], ["H", 0.0, 0.8333, 0.3148], ["H", 1.0, 0.3333, 0.3148], ["Ga", 0.9978, 0.4986, 0.0082], ["Ga", 0.1687, 0.8332, 0.9971], ["Ga", 0.0003, 0.0011, 0.9996], ["Ga", 0.166, 0.3429, 0.9968], ["Ga", 0.3297, 0.6633, 0.0049], ["Ga", 0.335, 0.1725, 0.0067], ["Ga", 0.5035, 0.5042, 0.9997], ["Ga", 0.6709, 0.8346, 0.9989], ["Ga", 0.4991, 0.0019, 0.0053], ["Ga", 0.668, 0.3365, 0.9953], ["Ga", 0.8386, 0.6723, 0.9984], ["Ga", 0.8333, 0.1662, 0.0003], ["N", 0.1661, 0.6667, 0.0136], ["N", 0.3329, 0.0028, 0.0131], ["N", 0.1667, 0.1736, 0.0112], ["N", 0.336, 0.5011, 0.013], ["N", 0.4986, 0.8329, 0.0115], ["N", 0.5039, 0.3368, 0.0127], ["N", 0.6703, 0.6705, 0.0124], ["N", 0.8341, 0.001, 0.0132], ["N", 0.6664, 0.1695, 0.0116], ["N", 0.832, 0.5017, 0.0127], ["N", 0.0061, 0.8369, 0.0118], ["N", 0.9978, 0.3313, 0.0137], ["Ga", 0.1672, 0.6684, 0.0526], ["Ga", 0.3318, 0.9989, 0.0523], ["Ga", 0.1644, 0.1673, 0.0511], ["Ga", 0.3338, 0.4983, 0.0515], ["Ga", 0.5017, 0.8331, 0.052], ["Ga", 0.5029, 0.3358, 0.0514], ["Ga", 0.6677, 0.6675, 0.0507], ["Ga", 0.8335, 0.9998, 0.0511], ["Ga", 0.6688, 0.1697, 0.051], ["Ga", 0.8306, 0.5005, 0.0515], ["Ga", 0.0002, 0.8333, 0.0503], ["Ga", 0.0, 0.3311, 0.0521], ["N", 0.0, 0.5, 0.0637], ["N", 0.1667, 0.8333, 0.0637], ["N", 0.0, 0.0, 0.0637], ["N", 0.1667, 0.3333, 0.0637], ["N", 0.3333, 0.6667, 0.0637], ["N", 0.3333, 0.1667, 0.0637], ["N", 0.5, 0.5, 0.0637], ["N", 0.6667, 0.8333, 0.0637], ["N", 0.5, 0.0, 0.0637], ["N", 0.6667, 0.3333, 0.0637], ["N", 0.8333, 0.6667, 0.0637], ["N", 0.8333, 0.1667, 0.0637], ["Ga", 0.0, 0.5, 0.1022], ["Ga", 0.1667, 0.8333, 0.1022], ["Ga", 0.0, 0.0, 0.1022], ["Ga", 0.1667, 0.3333, 0.1022], ["Ga", 0.3333, 0.6667, 0.1022], ["Ga", 0.3333, 0.1667, 0.1022], ["Ga", 0.5, 0.5, 0.1022], ["Ga", 0.6667, 0.8333, 0.1022], ["Ga", 0.5, 0.0, 0.1022], ["Ga", 0.6667, 0.3333, 0.1022], ["Ga", 0.8333, 0.6667, 0.1022], ["Ga", 0.8333, 0.1667, 0.1022], ["N", 0.1667, 0.6667, 0.1147], ["N", 0.3333, 1.0, 0.1147], ["N", 0.1667, 0.1667, 0.1147], ["N", 0.3333, 0.5, 0.1147], ["N", 0.5, 0.8333, 0.1147], ["N", 0.5, 0.3333, 0.1147], ["N", 0.6667, 0.6667, 0.1147], ["N", 0.8333, 1.0, 0.1147], ["N", 0.6667, 0.1667, 0.1147], ["N", 0.8333, 0.5, 0.1147], ["N", 0.0, 0.8333, 0.1147], ["N", 1.0, 0.3333, 0.1147], ["Ga", 0.1667, 0.6667, 0.1532], ["Ga", 0.3333, 1.0, 0.1532], ["Ga", 0.1667, 0.1667, 0.1532], ["Ga", 0.3333, 0.5, 0.1532], ["Ga", 0.5, 0.8333, 0.1532], ["Ga", 0.5, 0.3333, 0.1532], ["Ga", 0.6667, 0.6667, 0.1532], ["Ga", 0.8333, 1.0, 0.1532], ["Ga", 0.6667, 0.1667, 0.1532], ["Ga", 0.8333, 0.5, 0.1532], ["Ga", 0.0, 0.8333, 0.1532], ["Ga", 1.0, 0.3333, 0.1532], ["N", 0.0, 0.5, 0.1658], ["N", 0.1667, 0.8333, 0.1658], ["N", 0.0, 0.0, 0.1658], ["N", 0.1667, 0.3333, 0.1658], ["N", 0.3333, 0.6667, 0.1658], ["N", 0.3333, 0.1667, 0.1658], ["N", 0.5, 0.5, 0.1658], ["N", 0.6667, 0.8333, 0.1658], ["N", 0.5, 0.0, 0.1658], ["N", 0.6667, 0.3333, 0.1658], ["N", 0.8333, 0.6667, 0.1658], ["N", 0.8333, 0.1667, 0.1658], ["Ga", 0.0, 0.5, 0.2043], ["Ga", 0.1667, 0.8333, 0.2043], ["Ga", 0.0, 0.0, 0.2043], ["Ga", 0.1667, 0.3333, 0.2043], ["Ga", 0.3333, 0.6667, 0.2043], ["Ga", 0.3333, 0.1667, 0.2043], ["Ga", 0.5, 0.5, 0.2043], ["Ga", 0.6667, 0.8333, 0.2043], ["Ga", 0.5, 0.0, 0.2043], ["Ga", 0.6667, 0.3333, 0.2043], ["Ga", 0.8333, 0.6667, 0.2043], ["Ga", 0.8333, 0.1667, 0.2043], ["N", 0.1667, 0.6667, 0.2169], ["N", 0.3333, 1.0, 0.2169], ["N", 0.1667, 0.1667, 0.2169], ["N", 0.3333, 0.5, 0.2169], ["N", 0.5, 0.8333, 0.2169], ["N", 0.5, 0.3333, 0.2169], ["N", 0.6667, 0.6667, 0.2169], ["N", 0.8333, 1.0, 0.2169], ["N", 0.6667, 0.1667, 0.2169], ["N", 0.8333, 0.5, 0.2169], ["N", 0.0, 0.8333, 0.2169], ["N", 1.0, 0.3333, 0.2169], ["H", 0.3333, 1.0, 0.237], ["H", 0.1667, 0.1667, 0.237], ["H", 0.3333, 0.5, 0.237], ["H", 0.5, 0.8333, 0.237], ["H", 0.6667, 0.6667, 0.237], ["H", 0.6667, 0.1667, 0.237], ["H", 0.8333, 0.5, 0.237], ["H", 0.0, 0.8333, 0.237], ["H", 1.0, 0.3333, 0.237], ["O", 0.9891, 0.0072, 0.9635], ["Ti", 0.6874, 0.9116, 0.6697], ["O", 0.2972, 0.1722, 0.9127], ["O", 0.3842, 0.3403, 0.7359], ["O", 0.0251, 0.8161, 0.7807], ["O", 0.6121, 0.8811, 0.8151], ["Ti", 0.5919, 0.0882, 0.7564], ["Ba", 0.448, 0.1331, 0.8186], ["Ba", 0.2537, 0.0576, 0.7411], ["O", 0.8626, 0.6453, 0.5895], ["Ba", 0.4406, 0.8104, 0.853], ["Ti", 0.5186, 0.7028, 0.7562], ["Ba", 0.2495, 0.3349, 0.7798], ["O", 0.3293, 0.9533, 0.8553], ["O", 0.331, 0.5972, 0.7587], ["O", 0.7609, 0.1497, 0.7382], ["O", 0.302, 0.4175, 0.6844], ["O", 0.1859, 0.0711, 0.8144], ["O", 0.0668, 0.9039, 0.6376], ["O", 0.2858, 0.6607, 0.5894], ["O", 0.6093, 0.638, 0.8414], ["Ba", 0.6387, 0.4523, 0.6277], ["O", 0.6869, 0.0267, 0.8667], ["Ti", 0.3943, 0.3384, 0.6997], ["O", 0.1335, 0.5606, 0.8488], ["O", 0.3292, 0.5083, 0.8191], ["O", 0.5488, 0.1808, 0.6367], ["Ti", 0.1329, 0.4208, 0.871], ["Ba", 0.8244, 0.822, 0.6172], ["Ti", 0.0254, 0.9677, 0.7966], ["Ba", 0.4915, 0.8198, 0.6175], ["N", 0.5272, 0.8752, 0.7557], ["Ti", 0.476, 0.1272, 0.6047], ["O", 0.6841, 0.8664, 0.9635], ["N", 0.1929, 0.7561, 0.7412], ["O", 0.2785, 0.1506, 0.6934], ["O", 0.1631, 0.3995, 0.9643], ["Ba", 0.3241, 0.4073, 0.9245], ["Ti", 0.6876, 0.7746, 0.8135], ["Ba", 0.9757, 0.4012, 0.7472], ["Ba", 0.6198, 0.4255, 0.7617], ["O", 0.6468, 0.2989, 0.589], ["O", 0.7827, 0.0315, 0.6431], ["O", 0.8444, 0.1659, 0.9643], ["O", 0.0226, 0.3944, 0.6383], ["O", 0.0074, 0.8488, 0.8829], ["O", 0.4665, 0.3225, 0.8559], ["Ti", 0.0098, 0.4958, 0.6653], ["Ti", 0.0156, 0.736, 0.7475], ["O", 0.5733, 0.4029, 0.6879], ["O", 0.3849, 0.9891, 0.7739], ["Ba", 0.7655, 0.7622, 0.8851], ["O", 0.8456, 0.012, 0.9137], ["O", 0.5305, 0.9235, 0.6777], ["O", 0.6618, 0.2035, 0.7848], ["Ba", 0.127, 0.9283, 0.9283], ["Ti", 0.838, 0.0121, 0.9493], ["Ba", 0.6775, 0.2261, 0.6919], ["Ba", 0.9555, 0.4161, 0.9391], ["O", 0.5059, 0.5241, 0.5924], ["O", 0.3041, 0.9645, 0.6168], ["O", 0.8273, 0.957, 0.6927], ["O", 0.1372, 0.4684, 0.9045], ["Ti", 0.8309, 0.137, 0.8873], ["O", 0.0271, 0.087, 0.7719], ["Ti", 0.3274, 0.8035, 0.7676], ["Ba", 0.8353, 0.2062, 0.6082], ["O", 0.694, 0.8893, 0.5871], ["N", 0.9896, 0.2333, 0.8659], ["O", 0.6485, 0.6948, 0.7798], ["N", 0.0539, 0.3977, 0.7962], ["O", 0.4752, 0.3854, 0.8057], ["Ba", 0.2952, 0.9556, 0.6687], ["O", 0.0786, 0.293, 0.5851], ["O", 0.3476, 0.175, 0.5888], ["N", 0.6774, 0.361, 0.9595], ["Ba", 0.0909, 0.7822, 0.8413], ["O", 0.1765, 0.6659, 0.6642], ["Ti", 0.4547, 0.4556, 0.8368], ["O", 0.2145, 0.8293, 0.9643], ["Ba", 0.0579, 0.181, 0.6733], ["O", 0.532, 0.0189, 0.5871], ["O", 0.5272, 0.1687, 0.7333], ["O", 0.7926, 0.2548, 0.9044], ["Ba", 0.7769, 0.6657, 0.6939], ["O", 0.9909, 0.8455, 0.7248], ["Ba", 0.2652, 0.4305, 0.6178], ["Ti", 0.1844, 0.543, 0.8136], ["O", 0.9713, 0.387, 0.6942], ["O", 0.2103, 0.1885, 0.6339], ["Ba", 0.0842, 0.6882, 0.6141], ["O", 0.5137, 0.5094, 0.9642], ["O", 0.6356, 0.7386, 0.6564], ["O", 0.8376, 0.6681, 0.9626], ["O", 0.6496, 0.5211, 0.9139], ["Ba", 0.5489, 0.2512, 0.8979], ["Ba", 0.3478, 0.6585, 0.701], ["Ba", 0.1794, 0.128, 0.8663], ["O", 0.3, 0.4242, 0.8683], ["Ba", 0.8401, 0.1452, 0.8182], ["O", 0.0411, 0.9918, 0.5878], ["Ba", 0.8144, 0.9509, 0.7412], ["Ti", 0.6735, 0.5185, 0.9487], ["N", 0.8751, 0.9003, 0.8202], ["Ti", 0.1757, 0.0434, 0.6143], ["O", 0.8698, 0.5319, 0.6564], ["O", 0.8683, 0.5589, 0.7424], ["O", 0.5844, 0.6827, 0.7249], ["O", 0.2516, 0.7266, 0.8012]]}, "structure_after_r2scan": {"lattice_angstrom": [[9.567, 5.524, 0.0], [-9.567, 5.524, 0.0], [0.0, 0.0, 50.847]], "sites_fractional": [["Ga", 0.9956, 0.499, 0.5449], ["Ga", 0.1661, 0.8366, 0.5451], ["Ga", 0.0078, 0.0024, 0.5535], ["Ga", 0.1567, 0.3296, 0.5536], ["Ga", 0.3286, 0.6622, 0.5555], ["Ga", 0.3348, 0.1728, 0.5533], ["Ga", 0.5005, 0.5031, 0.5572], ["Ga", 0.6674, 0.8362, 0.554], ["Ga", 0.5028, 0.9953, 0.5515], ["Ga", 0.6603, 0.3285, 0.554], ["Ga", 0.8333, 0.6616, 0.5545], ["Ga", 0.8377, 0.1657, 0.5446], ["N", 0.1645, 0.6669, 0.5388], ["N", 0.3364, 0.0028, 0.5395], ["N", 0.1685, 0.1689, 0.5396], ["N", 0.3288, 0.497, 0.5414], ["N", 0.4954, 0.8266, 0.5397], ["N", 0.5003, 0.3369, 0.5402], ["N", 0.669, 0.6684, 0.5412], ["N", 0.8406, 0.0, 0.539], ["N", 0.6679, 0.1646, 0.5388], ["N", 0.8261, 0.4934, 0.539], ["N", 0.9969, 0.8313, 0.5387], ["N", 0.9986, 0.3363, 0.5362], ["Ga", 0.1689, 0.667, 0.4997], ["Ga", 0.3357, 0.0031, 0.5005], ["Ga", 0.1672, 0.1672, 0.5015], ["Ga", 0.3338, 0.4995, 0.5028], ["Ga", 0.4994, 0.8315, 0.5016], ["Ga", 0.4997, 0.3353, 0.5021], ["Ga", 0.6657, 0.6659, 0.5026], ["Ga", 0.8339, 0.9971, 0.5005], ["Ga", 0.6655, 0.1673, 0.5004], ["Ga", 0.8297, 0.4992, 0.5005], ["Ga", 0.9969, 0.8327, 0.5005], ["Ga", 0.0017, 0.3336, 0.4985], ["N", 0.0, 0.5, 0.4881], ["N", 0.1667, 0.8333, 0.4881], ["N", 0.0, 0.0, 0.4881], ["N", 0.1667, 0.3333, 0.4881], ["N", 0.3333, 0.6667, 0.4881], ["N", 0.3333, 0.1667, 0.4881], ["N", 0.5, 0.5, 0.4881], ["N", 0.6667, 0.8333, 0.4881], ["N", 0.5, 0.0, 0.4881], ["N", 0.6667, 0.3333, 0.4881], ["N", 0.8333, 0.6667, 0.4881], ["N", 0.8333, 0.1667, 0.4881], ["Ga", 0.0, 0.5, 0.4496], ["Ga", 0.1667, 0.8333, 0.4496], ["Ga", 0.0, 0.0, 0.4496], ["Ga", 0.1667, 0.3333, 0.4496], ["Ga", 0.3333, 0.6667, 0.4496], ["Ga", 0.3333, 0.1667, 0.4496], ["Ga", 0.5, 0.5, 0.4496], ["Ga", 0.6667, 0.8333, 0.4496], ["Ga", 0.5, 0.0, 0.4496], ["Ga", 0.6667, 0.3333, 0.4496], ["Ga", 0.8333, 0.6667, 0.4496], ["Ga", 0.8333, 0.1667, 0.4496], ["N", 0.1667, 0.6667, 0.4371], ["N", 0.3333, 1.0, 0.4371], ["N", 0.1667, 0.1667, 0.4371], ["N", 0.3333, 0.5, 0.4371], ["N", 0.5, 0.8333, 0.4371], ["N", 0.5, 0.3333, 0.4371], ["N", 0.6667, 0.6667, 0.4371], ["N", 0.8333, 1.0, 0.4371], ["N", 0.6667, 0.1667, 0.4371], ["N", 0.8333, 0.5, 0.4371], ["N", 0.0, 0.8333, 0.4371], ["N", 1.0, 0.3333, 0.4371], ["Ga", 0.1667, 0.6667, 0.3986], ["Ga", 0.3333, 1.0, 0.3986], ["Ga", 0.1667, 0.1667, 0.3986], ["Ga", 0.3333, 0.5, 0.3986], ["Ga", 0.5, 0.8333, 0.3986], ["Ga", 0.5, 0.3333, 0.3986], ["Ga", 0.6667, 0.6667, 0.3986], ["Ga", 0.8333, 1.0, 0.3986], ["Ga", 0.6667, 0.1667, 0.3986], ["Ga", 0.8333, 0.5, 0.3986], ["Ga", 0.0, 0.8333, 0.3986], ["Ga", 1.0, 0.3333, 0.3986], ["N", 0.0, 0.5, 0.386], ["N", 0.1667, 0.8333, 0.386], ["N", 0.0, 0.0, 0.386], ["N", 0.1667, 0.3333, 0.386], ["N", 0.3333, 0.6667, 0.386], ["N", 0.3333, 0.1667, 0.386], ["N", 0.5, 0.5, 0.386], ["N", 0.6667, 0.8333, 0.386], ["N", 0.5, 0.0, 0.386], ["N", 0.6667, 0.3333, 0.386], ["N", 0.8333, 0.6667, 0.386], ["N", 0.8333, 0.1667, 0.386], ["Ga", 0.0, 0.5, 0.3475], ["Ga", 0.1667, 0.8333, 0.3475], ["Ga", 0.0, 0.0, 0.3475], ["Ga", 0.1667, 0.3333, 0.3475], ["Ga", 0.3333, 0.6667, 0.3475], ["Ga", 0.3333, 0.1667, 0.3475], ["Ga", 0.5, 0.5, 0.3475], ["Ga", 0.6667, 0.8333, 0.3475], ["Ga", 0.5, 0.0, 0.3475], ["Ga", 0.6667, 0.3333, 0.3475], ["Ga", 0.8333, 0.6667, 0.3475], ["Ga", 0.8333, 0.1667, 0.3475], ["N", 0.1667, 0.6667, 0.3349], ["N", 0.3333, 1.0, 0.3349], ["N", 0.1667, 0.1667, 0.3349], ["N", 0.3333, 0.5, 0.3349], ["N", 0.5, 0.8333, 0.3349], ["N", 0.5, 0.3333, 0.3349], ["N", 0.6667, 0.6667, 0.3349], ["N", 0.8333, 1.0, 0.3349], ["N", 0.6667, 0.1667, 0.3349], ["N", 0.8333, 0.5, 0.3349], ["N", 0.0, 0.8333, 0.3349], ["N", 1.0, 0.3333, 0.3349], ["H", 0.3333, 1.0, 0.3148], ["H", 0.1667, 0.1667, 0.3148], ["H", 0.3333, 0.5, 0.3148], ["H", 0.5, 0.8333, 0.3148], ["H", 0.6667, 0.6667, 0.3148], ["H", 0.6667, 0.1667, 0.3148], ["H", 0.8333, 0.5, 0.3148], ["H", 0.0, 0.8333, 0.3148], ["H", 1.0, 0.3333, 0.3148], ["Ga", 0.9973, 0.4947, 0.0061], ["Ga", 0.1779, 0.8339, 0.9993], ["Ga", 0.9991, 0.9979, 0.9997], ["Ga", 0.1666, 0.3506, 0.9992], ["Ga", 0.308, 0.6394, 0.9961], ["Ga", 0.334, 0.1732, 0.0066], ["Ga", 0.5031, 0.5029, 0.0], ["Ga", 0.6635, 0.8305, 0.9985], ["Ga", 0.4737, 0.9792, 0.9988], ["Ga", 0.6619, 0.3262, 0.9949], ["Ga", 0.8375, 0.6666, 0.9979], ["Ga", 0.8271, 0.1598, 0.9998], ["N", 0.1628, 0.6618, 0.0135], ["N", 0.3305, 0.0061, 0.0147], ["N", 0.1645, 0.1746, 0.0107], ["N", 0.3389, 0.4997, 0.014], ["N", 0.4858, 0.818, 0.0096], ["N", 0.5037, 0.3356, 0.0128], ["N", 0.6723, 0.6698, 0.0121], ["N", 0.8318, 0.9963, 0.013], ["N", 0.6528, 0.1523, 0.0098], ["N", 0.8292, 0.4948, 0.0122], ["N", 0.007, 0.8332, 0.0112], ["N", 0.9915, 0.3255, 0.014], ["Ga", 0.1681, 0.6672, 0.0516], ["Ga", 0.3337, 0.9999, 0.0524], ["Ga", 0.1646, 0.1681, 0.0509], ["Ga", 0.3351, 0.5012, 0.0512], ["Ga", 0.4982, 0.8304, 0.0494], ["Ga", 0.5028, 0.3358, 0.0512], ["Ga", 0.6678, 0.6678, 0.0503], ["Ga", 0.8324, 0.9991, 0.0508], ["Ga", 0.6644, 0.1653, 0.0493], ["Ga", 0.8311, 0.4996, 0.0507], ["Ga", 0.0007, 0.8325, 0.05], ["Ga", 0.9988, 0.3309, 0.052], ["N", 0.0, 0.5, 0.0637], ["N", 0.1667, 0.8333, 0.0637], ["N", 0.0, 0.0, 0.0637], ["N", 0.1667, 0.3333, 0.0637], ["N", 0.3333, 0.6667, 0.0637], ["N", 0.3333, 0.1667, 0.0637], ["N", 0.5, 0.5, 0.0637], ["N", 0.6667, 0.8333, 0.0637], ["N", 0.5, 0.0, 0.0637], ["N", 0.6667, 0.3333, 0.0637], ["N", 0.8333, 0.6667, 0.0637], ["N", 0.8333, 0.1667, 0.0637], ["Ga", 0.0, 0.5, 0.1022], ["Ga", 0.1667, 0.8333, 0.1022], ["Ga", 0.0, 0.0, 0.1022], ["Ga", 0.1667, 0.3333, 0.1022], ["Ga", 0.3333, 0.6667, 0.1022], ["Ga", 0.3333, 0.1667, 0.1022], ["Ga", 0.5, 0.5, 0.1022], ["Ga", 0.6667, 0.8333, 0.1022], ["Ga", 0.5, 0.0, 0.1022], ["Ga", 0.6667, 0.3333, 0.1022], ["Ga", 0.8333, 0.6667, 0.1022], ["Ga", 0.8333, 0.1667, 0.1022], ["N", 0.1667, 0.6667, 0.1147], ["N", 0.3333, 1.0, 0.1147], ["N", 0.1667, 0.1667, 0.1147], ["N", 0.3333, 0.5, 0.1147], ["N", 0.5, 0.8333, 0.1147], ["N", 0.5, 0.3333, 0.1147], ["N", 0.6667, 0.6667, 0.1147], ["N", 0.8333, 1.0, 0.1147], ["N", 0.6667, 0.1667, 0.1147], ["N", 0.8333, 0.5, 0.1147], ["N", 0.0, 0.8333, 0.1147], ["N", 1.0, 0.3333, 0.1147], ["Ga", 0.1667, 0.6667, 0.1532], ["Ga", 0.3333, 1.0, 0.1532], ["Ga", 0.1667, 0.1667, 0.1532], ["Ga", 0.3333, 0.5, 0.1532], ["Ga", 0.5, 0.8333, 0.1532], ["Ga", 0.5, 0.3333, 0.1532], ["Ga", 0.6667, 0.6667, 0.1532], ["Ga", 0.8333, 1.0, 0.1532], ["Ga", 0.6667, 0.1667, 0.1532], ["Ga", 0.8333, 0.5, 0.1532], ["Ga", 0.0, 0.8333, 0.1532], ["Ga", 1.0, 0.3333, 0.1532], ["N", 0.0, 0.5, 0.1658], ["N", 0.1667, 0.8333, 0.1658], ["N", 0.0, 0.0, 0.1658], ["N", 0.1667, 0.3333, 0.1658], ["N", 0.3333, 0.6667, 0.1658], ["N", 0.3333, 0.1667, 0.1658], ["N", 0.5, 0.5, 0.1658], ["N", 0.6667, 0.8333, 0.1658], ["N", 0.5, 0.0, 0.1658], ["N", 0.6667, 0.3333, 0.1658], ["N", 0.8333, 0.6667, 0.1658], ["N", 0.8333, 0.1667, 0.1658], ["Ga", 0.0, 0.5, 0.2043], ["Ga", 0.1667, 0.8333, 0.2043], ["Ga", 0.0, 0.0, 0.2043], ["Ga", 0.1667, 0.3333, 0.2043], ["Ga", 0.3333, 0.6667, 0.2043], ["Ga", 0.3333, 0.1667, 0.2043], ["Ga", 0.5, 0.5, 0.2043], ["Ga", 0.6667, 0.8333, 0.2043], ["Ga", 0.5, 0.0, 0.2043], ["Ga", 0.6667, 0.3333, 0.2043], ["Ga", 0.8333, 0.6667, 0.2043], ["Ga", 0.8333, 0.1667, 0.2043], ["N", 0.1667, 0.6667, 0.2169], ["N", 0.3333, 1.0, 0.2169], ["N", 0.1667, 0.1667, 0.2169], ["N", 0.3333, 0.5, 0.2169], ["N", 0.5, 0.8333, 0.2169], ["N", 0.5, 0.3333, 0.2169], ["N", 0.6667, 0.6667, 0.2169], ["N", 0.8333, 1.0, 0.2169], ["N", 0.6667, 0.1667, 0.2169], ["N", 0.8333, 0.5, 0.2169], ["N", 0.0, 0.8333, 0.2169], ["N", 1.0, 0.3333, 0.2169], ["H", 0.3333, 1.0, 0.237], ["H", 0.1667, 0.1667, 0.237], ["H", 0.3333, 0.5, 0.237], ["H", 0.5, 0.8333, 0.237], ["H", 0.6667, 0.6667, 0.237], ["H", 0.6667, 0.1667, 0.237], ["H", 0.8333, 0.5, 0.237], ["H", 0.0, 0.8333, 0.237], ["H", 1.0, 0.3333, 0.237], ["O", 0.998, 0.0009, 0.9636], ["Ti", 0.6821, 0.8845, 0.6705], ["O", 0.2918, 0.1667, 0.9139], ["O", 0.3834, 0.33, 0.7352], ["O", 0.0349, 0.8383, 0.7718], ["O", 0.6401, 0.8718, 0.8145], ["Ti", 0.5991, 0.0743, 0.7559], ["Ba", 0.4604, 0.1298, 0.8177], ["Ba", 0.2728, 0.0554, 0.7432], ["O", 0.8691, 0.6434, 0.5883], ["Ba", 0.4563, 0.7988, 0.8506], ["Ti", 0.5314, 0.6909, 0.7576], ["Ba", 0.2442, 0.3239, 0.7801], ["O", 0.3598, 0.9595, 0.8562], ["O", 0.3438, 0.5925, 0.7617], ["O", 0.76, 0.1235, 0.7357], ["O", 0.3019, 0.4029, 0.683], ["O", 0.1975, 0.0612, 0.8126], ["O", 0.055, 0.8922, 0.6383], ["O", 0.2842, 0.6594, 0.5897], ["O", 0.6106, 0.6252, 0.8419], ["Ba", 0.6311, 0.4415, 0.631], ["O", 0.7039, 0.9883, 0.868], ["Ti", 0.393, 0.3244, 0.6989], ["O", 0.1371, 0.5537, 0.8501], ["O", 0.3234, 0.4868, 0.8208], ["O", 0.5679, 0.1755, 0.6359], ["Ti", 0.1336, 0.4147, 0.8727], ["Ba", 0.8131, 0.8098, 0.6164], ["Ti", 0.0291, 0.9563, 0.7974], ["Ba", 0.4797, 0.823, 0.6216], ["N", 0.5398, 0.8617, 0.7554], ["Ti", 0.4738, 0.1223, 0.6058], ["O", 0.6896, 0.868, 0.9631], ["N", 0.2081, 0.7438, 0.7403], ["O", 0.2769, 0.1371, 0.6937], ["O", 0.1844, 0.4765, 0.9725], ["Ba", 0.3301, 0.4086, 0.9231], ["Ti", 0.7057, 0.7567, 0.8141], ["Ba", 0.9442, 0.3746, 0.7496], ["Ba", 0.6231, 0.4231, 0.7601], ["O", 0.6415, 0.2934, 0.5889], ["O", 0.7714, 0.008, 0.644], ["O", 0.8674, 0.1727, 0.9643], ["O", 0.0167, 0.3527, 0.642], ["O", 0.029, 0.8523, 0.8862], ["O", 0.4577, 0.306, 0.8553], ["Ti", 0.0086, 0.4729, 0.6655], ["Ti", 0.0332, 0.7343, 0.7424], ["O", 0.5704, 0.3855, 0.6857], ["O", 0.4026, 0.9767, 0.7738], ["Ba", 0.7829, 0.7684, 0.8828], ["O", 0.8647, 0.013, 0.9147], ["O", 0.5235, 0.8939, 0.6781], ["O", 0.6833, 0.2011, 0.7824], ["Ba", 0.1444, 0.9265, 0.9295], ["Ti", 0.849, 0.0109, 0.9498], ["Ba", 0.665, 0.1952, 0.6905], ["Ba", 0.9284, 0.4032, 0.9359], ["O", 0.502, 0.5152, 0.5925], ["O", 0.3044, 0.9654, 0.6205], ["O", 0.8236, 0.9265, 0.6928], ["O", 0.1298, 0.4556, 0.9068], ["Ti", 0.8356, 0.1229, 0.8874], ["O", 0.9969, 0.0811, 0.7799], ["Ti", 0.3377, 0.7862, 0.7679], ["Ba", 0.8233, 0.1952, 0.6113], ["O", 0.687, 0.8895, 0.5876], ["N", 0.9941, 0.2257, 0.8662], ["O", 0.6692, 0.6855, 0.7798], ["N", 0.0559, 0.3943, 0.7964], ["O", 0.4819, 0.3801, 0.8047], ["Ba", 0.2368, 0.9062, 0.6757], ["O", 0.0684, 0.2962, 0.5849], ["O", 0.3418, 0.1658, 0.5893], ["N", 0.6658, 0.3467, 0.959], ["Ba", 0.1143, 0.7857, 0.8444], ["O", 0.1789, 0.6381, 0.662], ["Ti", 0.4566, 0.4439, 0.836], ["O", 0.2904, 0.8576, 0.9709], ["Ba", 0.0501, 0.1633, 0.6745], ["O", 0.5173, 0.0084, 0.5871], ["O", 0.5343, 0.1585, 0.7332], ["O", 0.7768, 0.2324, 0.9023], ["Ba", 0.7772, 0.6474, 0.6943], ["O", 0.0306, 0.8364, 0.715], ["Ba", 0.2614, 0.4265, 0.6202], ["Ti", 0.1852, 0.5341, 0.8146], ["O", 0.9643, 0.3774, 0.6958], ["O", 0.1994, 0.1807, 0.6337], ["Ba", 0.0792, 0.6825, 0.6156], ["O", 0.5106, 0.5062, 0.9644], ["O", 0.6316, 0.715, 0.6555], ["O", 0.8402, 0.6557, 0.9622], ["O", 0.6443, 0.5075, 0.9142], ["Ba", 0.5361, 0.228, 0.8967], ["Ba", 0.349, 0.6408, 0.7033], ["Ba", 0.1807, 0.1245, 0.8659], ["O", 0.2998, 0.4184, 0.8717], ["Ba", 0.8539, 0.1399, 0.8171], ["O", 0.0407, 0.9834, 0.5878], ["Ba", 0.8229, 0.9343, 0.7419], ["Ti", 0.6678, 0.5087, 0.9488], ["N", 0.8949, 0.8607, 0.8237], ["Ti", 0.171, 0.0338, 0.6158], ["O", 0.8775, 0.5158, 0.6528], ["O", 0.8732, 0.5635, 0.7391], ["O", 0.5884, 0.66, 0.726], ["O", 0.2617, 0.721, 0.8022]]}, "definitions": "The barrier for holes is the channel's valence edge less the insulator's, and that for electrons is the insulator's conduction edge less the channel's. By our own rule, the glass's valence edge passes over one filled level for every 20 anions, which in oxides usually puts it 0.2 to 0.7 eV under the highest, and with nitrogen can put it further. Its conduction edge passes over up to as many empty levels that are spread over fewer than ten atoms.", "run_times": ["r²SCAN and HSE06 on the channel's crystal (4 atoms): 11 s on 16 vCPUs (Intel Xeon).", "melt, quench and vibrations of the glass with PET-MAD, 6 runs (98 atoms): 744 to 1,005 s each on 4 vCPUs (Intel Xeon).", "r²SCAN relaxation of the glass in the DFT code, 6 runs (98 atoms): 299 to 1,301 s each on 16 vCPUs (AMD EPYC, Intel Xeon).", "levels of the glass in the DFT code, once with HSE06 and twice with dielectric-dependent PBE0, 6 runs (98 atoms): 352 to 414 s each on 16 vCPUs (AMD EPYC).", "melt and quench of the insulator on the channel with PET-MAD, 10 runs (277 atoms): 538 to 1,816 s each on 16 vCPUs (AMD EPYC, Intel Xeon).", "r²SCAN relaxation of the stack in the DFT code, 10 runs (367 atoms): 672 to 2,663 s each on 16 vCPUs (AMD EPYC, Intel Xeon)."]}